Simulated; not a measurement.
{"formula": "K2MgRh2O6", "space_group": "R-3", "property": "electric field gradients and quadrupole couplings", "method": {"name": "r²SCAN", "program": "dft", "known_error": "In our tests on 74 crystals, none a known magnet or with a U, 83 quadrupole couplings lay typically 10% from the measured ones, but small ones can be far off, and in four salts with nearly degenerate d orbitals Fe's Mössbauer splittings were mostly 1.6 to 3 times too large."}, "notes": ["The gradients are for atoms at rest. Vzz is the tensor's principal value of largest size. A coupling is the size of eQVzz/h, for the isotope's tabulated quadrupole moment Q (Stone, IAEA, INDC(NDS)-0833, 2021).", "The gradients are those of the magnetic state, whose order, uneven filling of the orbitals or slight distortion can give a site a gradient or an asymmetry that the structure's symmetry forbids. Where it makes a site's atoms differ, the largest is given. An NQR line leaves out the hyperfine field of that order, which would split it.", "The remaining notes are on the crystal's structure and ground state.", "Without a U, r²SCAN can turn an insulating oxide or halide with moments into a metal.", "r²SCAN can give a metal moments that are too large, or that the real one lacks, and can choose the wrong order."], "caution": "Some of these results are doubtful; see the notes after them.", "structure": {"cell": {"a": 5.244, "c": 18.683}, "sites": [["K", "6c", 0, 0, 0.1657], ["Mg", "3a", 0, 0, 0], ["Rh", "6c", 0, 0, 0.3353], ["O", "18f", 0.0047, 0.3469, 0.9441]], "relaxed_in": "r²SCAN", "starting_structure": "a calculated one, made by putting other elements into a structure from the Materials Project or the Crystallography Open Database and relaxing it with the learned potential PET-OMat"}, "values": {"sites": {"K": {"Vzz_1e21_V_per_m2": -5.11, "asymmetry": 0.0, "isotope": "39K", "quadrupole_coupling_size_MHz": 7.45, "highest_NQR_line_MHz": 3.73}, "Mg": {"Vzz_1e21_V_per_m2": 0.73, "asymmetry": 0.0, "Vzz_axis": "along c", "isotope": "25Mg", "quadrupole_coupling_size_MHz": 3.53, "highest_NQR_line_MHz": 1.06}, "Rh": {"Vzz_1e21_V_per_m2": 4.49, "asymmetry": 0.0}, "O": {"Vzz_1e21_V_per_m2": -7.06, "asymmetry": 0.58, "isotope": "17O", "quadrupole_coupling_size_MHz": 4.37, "highest_NQR_line_MHz": 1.24}}}, "ground_state": {"method": "r²SCAN", "program": "dft", "energy_above_hull_meV_per_atom": 48, "magnetic_order": "ferromagnetic", "kind_of_order_is_decided_in_this_method": false}, "notes_on_the_results": {"notes": ["At K, Rh and O, a coarser mesh of k-points may change the gradient by up to a quarter, or by 0.04 × 10²¹ V/m² where it is small.", "The remaining notes are on the crystal's structure and ground state.", "The magnetic order is undecided, since the lowest states are too close to rank with confidence.", "The Rh ions lie on a symmetry axis and, by a rough count from the net moment, may have their d level partly filled. Uniform strains that split it led to no clearly lower state, but no run started from a Jahn–Teller distortion that alternates from ion to ion. So r²SCAN could have missed a gap that needs such a distortion, or an order of the orbitals or charges.", "The ground state leaves out spin–orbit coupling, which is strong on Rh, and can change or remove the moments, and with them the order and any gap."]}, "run_times": {"this_property": ["r²SCAN single point with electric field gradients, 2 runs (11 atoms, spin-polarised): 25 s (675 k-points) and 66 s (1,568 k-points) on 16 vCPUs (Intel Xeon)."]}}